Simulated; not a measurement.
{"formula": "SrNiF5", "space_group": "P2_1/c", "property": "effective masses", "method": {"name": "r²SCAN+U without spin–orbit coupling or phonons, as the bare bands' conductivity masses, averaged over each edge's carriers at 300 K", "program": "The DFT code and BoltzTraP2 26.3.1"}, "notes": ["A carrier's mass is the harmonic mean over directions.", "The distance to the next band is the least at one k-point, among the states within 0.1 eV of the edge.", "The moments are held in their order, which a real crystal may have lost at 300 K. Another order, even of nearly the same energy, can halve or double a heavy mass.", "Values are capped at 50 mₑ. A heavier mass is only rough, and the interpolation's noise can make it far too light.", "These masses can depend strongly on the U, and with the same U two codes differed by a quarter in one of our tests. Real carriers in such a crystal may hop as small polarons, which are left out.", "Coordinates of k are in the reciprocal axes of the conventional cell.", "The remaining notes are on the crystal's structure and ground state.", "In our tests on five chlorides and bromides, the gap in r²SCAN with a U was up to 1.5 eV too narrow. We have tested no fluoride, whose gap may be several eV too narrow.", "r²SCAN+U can choose the wrong magnetic order, or give one to a crystal that really has none."], "caution": "Some of these results are doubtful; see the notes after them.", "values": {"electron_mass_mₑ": "over 50", "electron_masses_by_direction_mₑ": {"at 2° from a": "over 50", "along b": "over 50", "at 2° from the normal to the ab plane": "over 50"}, "electron_density_of_states_mass_mₑ": 41, "effective_density_of_conduction_states_at_300_K_per_cm3": 6.5e+21, "conduction_bottom_at": "zone-boundary point k = (0, 0.5, 0)", "distance_to_the_next_conduction_band_of_its_spin_eV": 0.0, "hole_mass_mₑ": 2.7, "hole_masses_by_direction_mₑ": {"at 2° from c": 0.93, "at 2° from the normal to the bc plane": 31, "along b": "over 50"}, "hole_density_of_states_mass_mₑ": 10, "effective_density_of_valence_states_at_300_K_per_cm3": 8.5e+20, "valence_top_at": "zone-boundary point k = (0.5, 0, −0.5)", "distance_to_the_next_valence_band_of_its_spin_eV": 0.0}, "structure": {"cell": {"a": 5.343, "b": 8.658, "c": 8.306, "beta": 111.93}, "sites": [["Sr", "4e", 0.0428, -0.0196, 0.2671], ["Ni", "4e", 0.3536, 0.2461, 0.5855], ["F", "4e", 0.007, 0.1816, 0.4965], ["F", "4e", 0.2488, 0.0552, 0.0457], ["F", "4e", 0.2944, 0.7071, 0.3326], ["F", "4e", 0.3034, 0.2397, 0.321], ["F", "4e", 0.5643, 0.5467, 0.873]], "relaxed_in": "r²SCAN+U (U = 2.4 eV on Ni)", "starting_structure": "a guess, made by putting other elements into a known structure and scaling its cell"}, "ground_state": {"method": "r²SCAN+U", "program": "dft", "energy_above_hull_meV_per_atom": 15, "magnetic_order": "antiferromagnetic"}, "notes_on_the_results": {"notes": ["Electrons, whose edge lies at the zone-boundary point k = (0, 0.5, 0): 86 mₑ at 2° from a, 330 along b and 2300 at 2° from the normal to the ab plane, with a harmonic mean of 200. Their density-of-states mass, with all bands and valleys, is 40.7 mₑ. Two bands of one spin meet at the edge, to within 5 meV.", "Holes, whose edge lies at the zone-boundary point k = (0.5, 0, −0.5): 0.93 mₑ at 2° from c, 30.8 at 2° from the normal to the bc plane and 65 along b, with a harmonic mean of 2.66. Their density-of-states mass, with all bands and valleys, is 10.5 mₑ. At the edge's own wavevector, the next band of its spin lies 0.02 eV lower. Among the states within 0.1 eV of the edge, that vertical distance falls to zero.", "HSE06 puts the conduction bottom at zone-boundary point k = (0, 0, 0.5), so the electrons' masses may differ from these.", "The gap of these bands, 2.14 eV, is well under HSE06's, 3.95, but HSE06 can overstate the gaps of such compounds, so either may be the nearer.", "The remaining notes are on the crystal's structure and ground state.", "The crystal's relaxation moved far from the starting structure.", "The crystal lies 15 meV per atom above another structure of this formula, one built by analogy with a form of BaMnF₅, in space group P2_12_12_1."], "on_the_method": {"known_error": "We have no test on magnets or on bands as narrow as its electrons', whose masses depend strongly on the functional and the U, and whose real carriers often hop as small polarons."}}, "run_times": {"this_property": ["r²SCAN+U single point with band energies, 8 runs (28 atoms, 120 k-points, spin-polarised): from 74 s (bands at 2 k-points) to 5.8 min (bands at 293 k-points) on 16 vCPUs, summing to 26 min.", "BoltzTraP2, band interpolation and Boltzmann transport (28 atoms, 20 bands, 567 irreducible k-points): 7 s on 4 vCPUs (AMD EPYC).", "Together these used 6.8 vCPU-hours."]}}